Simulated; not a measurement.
{"material": "P6₃/mmc AlTi₄N₃(0001) on P2₁3 CoSi(111)", "family": "joints between two conductors", "design": {"substrate": "CoSi", "film": "AlTi4N3", "fit": 1}, "method": "One abrupt interface between two stoichiometric slabs in vacuum, at 0 K, with the film strained to the substrate. Indices are on the axes of each space group's standard setting. Each crystal was relaxed beforehand in r²SCAN+rVV10 in VASP. The learned potential PET-MAD ranked its faces and endings, and with D3 chose the arrangement, and but for magnetic metals and some other magnets set the film's thinning and inner displacements and each slab's far face, which DFT holds as they are. r²SCAN+rVV10 in our DFT code (PAW, 480 eV, dipole correction) relaxed up to 6 Å on each side of the interface, and the same atoms of each slab alone, for up to three pairs of endings. The values are those of the pair with the highest work of separation less the cost of its two cuts, which is the potential's less what the bare slabs gain in DFT.", "check_against_measurements": {"summary": "The works were compared with published values for 30 pairs. The 6 pairs of solid elements, whose values rest on estimated surface energies, were 0.27 J/m² off (root mean square), but the 24 of a metal on a carbide, nitride or boride, mostly measured as liquid drops and then raised by 28% (the median by which the solid metals' calculated surface energies exceed their liquids' measured surface tensions), were 1.3 J/m² too high on average, and their differences hardly beat predicting none (1.15 against 1.26 J/m²). The work functions of 41 faces, nearly all of elements, were 0.31 eV off, and 0.11 eV too low on average. Works between other compounds, and the distance, are unchecked. About a fifth of the library was added after this comparison: most of its magnets, ordered alloys and semimetals, every crystal of over 24 atoms, and those with Pr, Nd or a noble gas.", "properties": {"work of separation": {"bar": "missed, with an error in a change of 1.18 J/m², against a bar of 0.45 and 1.44 for predicting no change", "least_change_taken_as_resolved": "1.45 J/m²"}, "contact potential": {"bar": "missed, with an error in a change of 0.41 eV, against a bar of 0.30 and 0.82 for predicting no change", "least_change_taken_as_resolved": "0.45 eV"}}}, "warnings": ["Nothing tests how far the two crystals would react in time, or whether this interface could be grown. Other faces, endings or oxygen contents can give very different values."], "substrate": {"formula": "CoSi", "space_group": "P2_13", "lattice_lengths_A": [4.376, 4.376, 4.376], "face": "(111)", "cells_in_the_ending": 1, "outer_planes_before_relaxing": "Co₃, Si₃ at 0.8 Å, CoSi at 1.6 Å, Co₃ at 2.5 Å", "on_the_relaxed_bare_face": "each element's outermost atom lies at a depth of 0.0 Å for Co and 0.4 Å for Si", "bare_work_function_eV": 4.93}, "film": {"formula": "AlTi4N3", "space_group": "P6_3/mmc", "lattice_lengths_A": [2.978, 2.978, 23.392], "face": "(0001)", "cells_in_the_ending": 1, "outer_planes_before_relaxing": "Ti, N at 1.2 Å, Ti at 2.4 Å", "on_the_relaxed_bare_face": "each element's outermost atom lies at a depth of 0.0 Å for Ti, 1.1 Å for N and 9.4 Å for Al", "note": "The lattice lengths are the unstrained crystal's, and the bare levels the strained film's.", "bare_work_function_eV": 4.89}, "fit": "13 cells of AlTi₄N₃(0001) on 3 of CoSi(111), with [7-5-20] along [1-21], in 99.5 Å² and 224 atoms; the film is strained by −0.2% and −0.2% in the plane and +0.2% along its normal", "values": {"work_of_separation_J_per_m2": 5.04, "shortest_distance_across_A": 2.25, "contact_potential_eV": -0.03}, "standard_errors": {}, "definitions": {"work_of_separation_J_per_m2": "The energy to part the interface into two relaxed slabs, with the film still strained.", "shortest_distance_across_A": "The shortest distance between an atom of the substrate and one of the film.", "contact_potential_eV": "The film's work function less the substrate's, on the bare faces that join."}, "search": ["the learned potential PET-MAD, with D3's dispersion, relaxed 128 placings of 4 pairs of endings, and has a work of separation of 5.75 J/m² for this one", "CoSi ends, before relaxing and in one cell of its face, in Co₃, Si₃ at 0.8 Å, CoSi at 1.6 Å, Co₃ at 2.5 Å", "AlTi₄N₃ ends, before relaxing and in one cell of its face, in Ti, N at 1.2 Å, Ti at 2.4 Å"], "other_endings": ["in the same DFT with CoSi ending in Si, Co₃ at 0.8 Å, Si₃ at 1.6 Å, CoSi at 2.4 Å, which ranks 0.21 J/m² behind: contact potential −0.23 eV and work of separation 4.70 J/m², with a bare work function of 5.12 eV for CoSi and Ti–Si nearest across (its joined cell's furthest atom, of Si, moved 0.40 Å)"], "bonding": "shortest distance across 2.25 Å (Ti–Co, the film's atom first); contacts within 1.17 times their covalent radii and 0.7 Å of both atoms' shortest: Ti–Co 24.1 per nm² at 2.25–3.06 Å, Ti–Si 15.1 per nm² at 2.67–3.00 Å", "structure": {"cell_A": [[0.0, 10.719, 0.0], [-9.283, -5.359, 0.0], [0.0, 0.0, 38.4]], "symbols": "Si Co Si Si Si Co Co Co Si Co Si Si Si Co Co Co Si Co Si Si Si Co Co Co Si Co Si Si Si Co Co Co Si Co Si Si Si Co Co Co Si Co Si Si Si Co Co Co Si Co Si Si Si Co Co Co Si Co Si Si Si Co Co Co Si Co Si Si Si Co Co Co Si Co Si Si Si Co Co Co Si Co Si Si Si Co Co Co Si Co Si Si Si Co Co Co Si Co Si Si Si Co Co Co Si Co Si Si Si Co Co Co Si Co Si Si Si Co Co Co Al Ti N Ti N Ti N Ti Al Ti N Ti N Ti N Ti Al Ti N Ti N Ti N Ti Al Ti N Ti N Ti N Ti Al Ti N Ti N Ti N Ti Al Ti N Ti N Ti N Ti Al Ti N Ti N Ti N Ti Al Ti N Ti N Ti N Ti Al Ti N Ti N Ti N Ti Al Ti N Ti N Ti N Ti Al Ti N Ti N Ti N Ti Al Ti N Ti N Ti N Ti Al Ti N Ti N Ti N Ti", "substrate_atoms": 120, "positions_from_the_learned_potential_A": [[-3.1, 1.79, 7.66], [-6.19, 3.57, 8.13], [-6.75, 1.49, 8.61], [-4.1, 4.13, 8.61], [-7.7, 5.1, 8.61], [-2.41, 0.43, 9.41], [-2.26, 3.06, 9.41], [-4.61, 1.87, 9.41], [-6.19, 3.57, 10.26], [-6.19, -0.0, 10.48], [-3.68, 3.24, 11.17], [-4.06, 0.55, 11.18], [-1.54, 1.57, 11.17], [-5.54, 2.16, 11.95], [-5.29, 4.84, 11.95], [-7.74, 3.71, 11.95], [-6.19, 0.0, 12.75], [-3.09, 1.79, 12.98], [-6.77, 5.02, 13.69], [-7.16, 2.34, 13.69], [-4.64, 3.35, 13.69], [-2.44, 3.95, 14.45], [-5.3, 1.27, 14.45], [-1.55, 0.13, 14.45], [-3.09, 1.79, 15.28], [-6.19, 3.57, 15.46], [-6.77, 1.46, 16.26], [-4.05, 4.13, 16.22], [-7.77, 5.1, 16.22], [-2.43, 0.39, 16.96], [-2.22, 3.06, 16.96], [-4.64, 1.91, 16.96], [-6.14, 3.59, 17.68], [-3.05, 5.38, 18.03], [-3.6, 3.34, 18.89], [-4.19, 0.57, 18.89], [-1.5, 1.44, 18.89], [-5.49, 2.31, 19.38], [-5.29, 4.94, 19.33], [-7.62, 3.81, 19.33], [-6.19, -3.57, 7.66], [-9.28, -1.79, 8.13], [-0.57, 1.49, 8.61], [-7.2, -1.23, 8.61], [-1.52, 5.1, 8.61], [-5.5, 5.79, 9.41], [-5.36, -2.3, 9.41], [-7.71, -3.49, 9.41], [-9.28, -1.79, 10.26], [-9.28, 5.36, 10.48], [-6.78, -2.12, 11.17], [-7.16, 5.91, 11.18], [-4.63, 6.93, 11.17], [-8.63, -3.2, 11.95], [-8.39, -0.52, 11.95], [-1.55, 3.71, 11.95], [-0.0, 0.0, 12.75], [-6.19, -3.57, 12.98], [-0.58, 5.02, 13.69], [-0.97, 2.34, 13.69], [-7.74, -2.01, 13.69], [-5.54, -1.4, 14.43], [-8.4, -4.1, 14.43], [-4.63, 5.49, 14.43], [-6.19, -3.57, 15.22], [-0.0, 3.58, 15.45], [-0.59, 1.44, 16.22], [-7.17, -1.19, 16.22], [-1.53, 5.13, 16.25], [-5.52, 5.74, 16.87], [-5.31, -2.29, 16.87], [-7.74, -3.45, 16.87], [-0.01, 3.52, 17.68], [-6.22, 0.03, 18.03], [-6.76, -2.13, 18.65], [-7.15, 5.92, 18.64], [-4.65, 6.92, 18.65], [-8.55, -3.25, 19.33], [-8.36, -0.67, 19.33], [-1.45, 3.6, 19.38], [-0.0, 7.15, 7.66], [-3.09, 8.93, 8.13], [-3.66, 6.85, 8.61], [-1.01, 9.48, 8.61], [-4.61, -0.25, 8.61], [-8.6, 0.43, 9.41], [-8.45, 3.06, 9.41], [-1.52, 7.23, 9.41], [-3.09, -1.79, 10.26], [-3.09, 5.36, 10.48], [-0.59, 8.6, 11.17], [-0.97, 5.91, 11.18], [-7.73, 1.57, 11.17], [-2.44, 7.52, 11.95], [-2.2, -0.52, 11.95], [-4.64, -1.65, 11.95], [-3.09, 5.36, 12.75], [-9.28, 1.79, 12.98], [-3.67, -0.33, 13.69], [-4.06, 7.7, 13.69], [-1.55, 8.71, 13.69], [-8.64, 3.94, 14.45], [-2.19, 6.63, 14.45], [-7.74, 0.15, 14.45], [-0.0, 7.15, 15.3], [-3.09, 8.93, 15.46], [-3.63, 6.8, 16.22], [-0.98, 9.48, 16.25], [-4.65, -0.21, 16.22], [-8.61, 0.41, 17.02], [-8.43, 3.05, 17.02], [-1.53, 7.25, 17.02], [-3.14, -1.76, 17.68], [-0.01, 10.68, 18.03], [-0.55, 8.66, 19.01], [-1.04, 5.92, 19.01], [-7.7, 1.5, 19.02], [-2.58, 7.57, 19.33], [-2.35, -0.55, 19.38], [-4.73, -1.69, 19.33], [-2.86, 6.32, 30.74], [-4.52, 6.73, 28.52], [-4.05, 5.08, 27.37], [-2.85, 6.32, 26.17], [-4.52, 6.73, 24.92], [-4.05, 5.09, 23.65], [-2.87, 6.35, 22.47], [-4.52, 6.78, 21.29], [-0.0, 7.14, 30.74], [-1.67, 7.56, 28.52], [-1.19, 5.91, 27.37], [-9.28, 1.79, 26.17], [-1.67, 7.57, 24.93], [-1.22, 5.91, 23.71], [-9.28, 1.79, 22.56], [-1.62, 7.59, 21.39], [-0.71, 4.26, 30.74], [-2.38, 4.67, 28.52], [-1.9, 3.02, 27.37], [-0.71, 4.26, 26.17], [-2.39, 4.66, 24.93], [-1.93, 3.02, 23.65], [-0.75, 4.29, 22.5], [-2.43, 4.73, 21.25], [-6.43, 2.61, 30.74], [-8.09, 3.02, 28.52], [-7.62, 1.37, 27.37], [-6.42, 2.61, 26.17], [-8.08, 3.02, 24.93], [-7.6, 1.35, 23.71], [-6.43, 2.56, 22.5], [-8.09, 2.97, 21.39], [-7.14, -0.28, 30.74], [-8.81, 0.13, 28.52], [-8.33, -1.51, 27.37], [-7.14, -0.28, 26.17], [-8.81, 0.13, 24.93], [-8.33, -1.52, 23.69], [-7.16, -0.3, 22.47], [-8.86, 0.16, 21.39], [-7.85, -3.16, 30.74], [-0.24, 2.61, 28.52], [-9.04, -4.4, 27.37], [-7.85, -3.16, 26.17], [-0.24, 2.61, 24.92], [-9.04, -4.4, 23.65], [-7.85, -3.16, 22.47], [-0.27, 2.65, 21.36], [-3.57, 3.43, 30.74], [-5.24, 3.84, 28.52], [-4.76, 2.2, 27.37], [-3.57, 3.44, 26.17], [-5.23, 3.84, 24.92], [-4.74, 2.18, 23.65], [-3.56, 3.43, 22.43], [-5.25, 3.79, 21.36], [-4.28, 0.55, 30.74], [-5.95, 0.96, 28.52], [-5.47, -0.69, 27.37], [-4.28, 0.55, 26.17], [-5.94, 0.95, 24.93], [-5.48, -0.69, 23.65], [-4.29, 0.56, 22.43], [-5.98, 0.89, 21.25], [-5.0, -2.34, 30.74], [-6.66, -1.93, 28.52], [-6.19, 7.14, 27.37], [-5.0, -2.34, 26.17], [-6.66, -1.93, 24.92], [-6.19, 7.15, 23.65], [-5.0, -2.33, 22.47], [-6.7, -1.94, 21.29], [-5.71, 5.49, 30.74], [-7.38, 5.91, 28.52], [-6.9, 4.26, 27.37], [-5.71, 5.5, 26.17], [-7.37, 5.91, 24.92], [-6.9, 4.27, 23.69], [-5.71, 5.5, 22.47], [-7.34, 5.88, 21.29], [-1.43, 1.37, 30.74], [-3.09, 1.78, 28.52], [-2.62, 0.13, 27.37], [-1.43, 1.37, 26.17], [-3.09, 1.79, 24.92], [-2.6, 0.16, 23.65], [-1.43, 1.37, 22.43], [-3.09, 1.79, 21.2], [-2.14, 9.2, 30.74], [-3.81, -1.1, 28.52], [-3.33, 7.97, 27.37], [-2.14, 9.21, 26.17], [-3.8, -1.09, 24.92], [-3.34, 7.97, 23.69], [-2.1, 9.23, 22.5], [-3.76, -1.09, 21.36], [-8.57, 4.67, 30.74], [-0.95, -0.28, 28.52], [-0.48, 8.79, 27.37], [-8.57, 4.67, 26.17], [-0.95, -0.26, 24.93], [-0.46, 8.82, 23.71], [-8.54, 4.67, 22.47], [-0.87, -0.26, 21.25]], "relaxed_positions_A": [[-3.1, 1.79, 7.66], [-6.19, 3.57, 8.13], [-6.75, 1.49, 8.61], [-4.1, 4.13, 8.61], [-7.7, 5.1, 8.61], [-2.41, 0.43, 9.41], [-2.26, 3.06, 9.41], [-4.61, 1.87, 9.41], [-6.19, 3.57, 10.26], [-6.19, -0.0, 10.48], [-3.68, 3.24, 11.17], [-4.06, 0.55, 11.18], [-1.54, 1.57, 11.17], [-5.54, 2.16, 11.95], [-5.29, 4.84, 11.95], [-7.74, 3.71, 11.95], [-6.19, 0.0, 12.75], [-3.09, 1.79, 12.98], [-6.77, 5.02, 13.69], [-7.16, 2.34, 13.69], [-4.64, 3.35, 13.69], [-2.44, 3.95, 14.47], [-5.29, 1.27, 14.47], [-1.55, 0.14, 14.47], [-3.09, 1.79, 15.3], [-6.19, 3.57, 15.47], [-6.77, 1.47, 16.26], [-4.05, 4.12, 16.23], [-7.75, 5.1, 16.22], [-2.42, 0.39, 17.01], [-2.22, 3.07, 17.01], [-4.64, 1.9, 17.01], [-6.15, 3.59, 17.71], [-3.06, 5.39, 18.06], [-3.59, 3.35, 18.92], [-4.2, 0.57, 18.92], [-1.49, 1.44, 18.92], [-5.48, 2.32, 19.44], [-5.28, 4.95, 19.37], [-7.63, 3.8, 19.39], [-6.19, -3.57, 7.66], [-9.28, -1.79, 8.13], [-0.57, 1.49, 8.61], [-7.2, -1.23, 8.61], [-1.52, 5.1, 8.61], [-5.5, 5.79, 9.41], [-5.36, -2.3, 9.41], [-7.71, -3.49, 9.41], [-9.28, -1.79, 10.26], [-9.28, 5.36, 10.48], [-6.78, -2.12, 11.17], [-7.16, 5.91, 11.18], [-4.63, 6.93, 11.17], [-8.63, -3.2, 11.95], [-8.39, -0.52, 11.95], [-1.55, 3.71, 11.95], [-0.0, 0.0, 12.75], [-6.19, -3.57, 12.98], [-0.58, 5.02, 13.69], [-0.97, 2.34, 13.69], [-7.74, -2.01, 13.69], [-5.54, -1.41, 14.45], [-8.39, -4.1, 14.45], [-4.63, 5.5, 14.45], [-6.19, -3.57, 15.24], [-0.0, 3.58, 15.47], [-0.59, 1.45, 16.23], [-7.18, -1.2, 16.22], [-1.53, 5.13, 16.26], [-5.52, 5.74, 16.9], [-5.31, -2.29, 16.9], [-7.74, -3.45, 16.9], [-0.0, 3.54, 17.71], [-6.23, 0.01, 18.06], [-6.77, -2.13, 18.67], [-7.15, 5.92, 18.67], [-4.64, 6.93, 18.67], [-8.54, -3.26, 19.37], [-8.35, -0.65, 19.39], [-1.44, 3.58, 19.44], [-0.0, 7.15, 7.66], [-3.09, 8.93, 8.13], [-3.66, 6.85, 8.61], [-1.01, 9.48, 8.61], [-4.61, -0.25, 8.61], [-8.6, 0.43, 9.41], [-8.45, 3.06, 9.41], [-1.52, 7.23, 9.41], [-3.09, -1.79, 10.26], [-3.09, 5.36, 10.48], [-0.59, 8.6, 11.17], [-0.97, 5.91, 11.18], [-7.73, 1.57, 11.17], [-2.44, 7.52, 11.95], [-2.2, -0.52, 11.95], [-4.64, -1.65, 11.95], [-3.09, 5.36, 12.75], [-9.28, 1.79, 12.98], [-3.67, -0.33, 13.69], [-4.06, 7.7, 13.69], [-1.55, 8.71, 13.69], [-8.64, 3.93, 14.47], [-2.18, 6.62, 14.47], [-7.74, 0.16, 14.47], [0.0, 7.15, 15.31], [-3.09, 8.93, 15.47], [-3.64, 6.81, 16.22], [-0.98, 9.48, 16.26], [-4.64, -0.21, 16.23], [-8.61, 0.42, 17.07], [-8.44, 3.05, 17.07], [-1.52, 7.24, 17.07], [-3.12, -1.76, 17.71], [0.0, 10.68, 18.06], [-0.56, 8.68, 19.04], [-1.04, 5.9, 19.05], [-7.68, 1.5, 19.04], [-2.57, 7.56, 19.39], [-2.37, -0.54, 19.44], [-4.74, -1.69, 19.37], [-2.86, 6.31, 30.8], [-4.52, 6.73, 28.58], [-4.05, 5.08, 27.42], [-2.86, 6.32, 26.23], [-4.52, 6.73, 24.98], [-4.05, 5.08, 23.71], [-2.87, 6.35, 22.52], [-4.52, 6.77, 21.34], [-0.0, 7.14, 30.8], [-1.67, 7.55, 28.58], [-1.19, 5.9, 27.42], [-9.28, 1.78, 26.23], [-1.67, 7.56, 24.99], [-1.21, 5.91, 23.75], [-9.28, 1.79, 22.6], [-1.63, 7.59, 21.44], [-0.72, 4.25, 30.8], [-2.38, 4.66, 28.58], [-1.91, 3.02, 27.42], [-0.71, 4.26, 26.23], [-2.39, 4.66, 24.98], [-1.93, 3.02, 23.7], [-0.75, 4.29, 22.55], [-2.41, 4.73, 21.3], [-6.43, 2.6, 30.8], [-8.09, 3.02, 28.58], [-7.62, 1.37, 27.42], [-6.43, 2.61, 26.23], [-8.08, 3.02, 24.99], [-7.61, 1.35, 23.75], [-6.43, 2.56, 22.55], [-8.09, 2.98, 21.44], [-7.14, -0.28, 30.8], [-8.81, 0.13, 28.58], [-8.33, -1.52, 27.42], [-7.14, -0.28, 26.23], [-8.81, 0.13, 24.99], [-8.32, -1.52, 23.74], [-7.16, -0.3, 22.52], [-8.85, 0.15, 21.44], [-7.86, -3.17, 30.8], [-0.24, 2.6, 28.58], [-9.05, -4.4, 27.42], [-7.85, -3.17, 26.23], [-0.25, 2.6, 24.98], [-9.04, -4.4, 23.71], [-7.85, -3.16, 22.52], [-0.25, 2.64, 21.4], [-3.57, 3.43, 30.8], [-5.24, 3.84, 28.58], [-4.76, 2.19, 27.42], [-3.57, 3.43, 26.23], [-5.23, 3.84, 24.98], [-4.74, 2.18, 23.7], [-3.56, 3.45, 22.47], [-5.25, 3.83, 21.4], [-4.29, 0.54, 30.8], [-5.95, 0.95, 28.58], [-5.48, -0.69, 27.42], [-4.28, 0.55, 26.23], [-5.94, 0.95, 24.98], [-5.47, -0.7, 23.71], [-4.3, 0.55, 22.47], [-5.98, 0.91, 21.3], [-5.0, -2.34, 30.8], [-6.67, -1.93, 28.58], [-6.19, 7.14, 27.42], [-5.0, -2.34, 26.23], [-6.66, -1.93, 24.98], [-6.19, 7.14, 23.72], [-5.0, -2.34, 22.53], [-6.69, -1.93, 21.33], [-5.72, 5.49, 30.8], [-7.38, 5.9, 28.58], [-6.9, 4.25, 27.42], [-5.71, 5.49, 26.23], [-7.38, 5.91, 24.98], [-6.9, 4.27, 23.74], [-5.71, 5.5, 22.52], [-7.35, 5.9, 21.34], [-1.43, 1.37, 30.8], [-3.1, 1.78, 28.58], [-2.62, 0.13, 27.42], [-1.43, 1.37, 26.23], [-3.1, 1.78, 24.98], [-2.61, 0.16, 23.7], [-1.42, 1.36, 22.47], [-3.09, 1.79, 21.28], [-2.14, 9.2, 30.8], [-3.81, -1.11, 28.58], [-3.33, 7.96, 27.42], [-2.14, 9.2, 26.23], [-3.81, -1.09, 24.98], [-3.34, 7.97, 23.74], [-2.1, 9.23, 22.55], [-3.78, -1.1, 21.4], [-8.57, 4.66, 30.8], [-0.95, -0.28, 28.58], [-0.48, 8.79, 27.42], [-8.57, 4.67, 26.23], [-0.95, -0.27, 24.98], [-0.46, 8.81, 23.75], [-8.54, 4.67, 22.52], [-0.89, -0.28, 21.3]], "largest_force_eV_per_A": 0.034}, "run_times": ["structure search with the learned potential PET-MAD and D3 (224 atoms): 683 s on 16 vCPUs (AMD EPYC).", "r²SCAN+rVV10 relaxation of a slab in our DFT code, 5 runs (104 to 224 atoms): 157 to 858 s each on 16 vCPUs (Intel Xeon).", "r²SCAN+rVV10 single point of a slab in our DFT code, 2 runs (224 atoms): 584 to 663 s each on 60 vCPUs (Intel Xeon).", "r²SCAN+rVV10 single point of a slab in our DFT code, 3 runs (104 to 120 atoms): 95 to 141 s each on 16 vCPUs (AMD EPYC, Intel Xeon)."]}